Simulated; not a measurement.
{"formula": "Hg2CdSeS2", "space_group": "Cmc2_1", "property": "Seebeck coefficient against doping and temperature", "of": {"carriers": "electrons"}, "method": {"name": "Boltzmann equation at a constant relaxation time, on HSE06's bands with spin–orbit coupling, as our own script fitted them to its levels and r²SCAN's", "program": "The DFT code and BoltzTraP2 26.3.1", "known_error": "In our tests on 16 doped crystals with gaps under 1 eV in r²SCAN, it missed 66 measured coefficients by 20 μV/K in the median, and nine in ten by under 70."}, "notes": ["BoltzTraP2 interpolated the bands from 134 k-points that symmetry leaves distinct, and misses further points near the edges by about 2 meV.", "Each mass is that of one parabolic band with as many electrons and the same conductivity or Seebeck coefficient. Those are of the electrons alone, and count the undoped crystal's own among them.", "The values without an axis are for grains of all orientations side by side.", "While one sign of carrier conducts, the coefficient depends on how the relaxation time changes with energy, and not on its length. The second set of values has scattering in proportion to the density of states, which in doped crystals missed measurements by more, nearly always falling short, and sometimes had the wrong sign.", "The highest power factor is sought among the dopings of 10¹⁷ to 10²¹ per cm³ that give the coefficient the carriers' own sign, and leave the Fermi level within 0.5 eV of the gap.", "Doping only moves the Fermi level in the static crystal's bands, which is crude at 10²¹ per cm³. Phonon drag and polarons are left out, and whether the crystal can be so doped or so heated isn't calculated."], "caution": "Some of these results are doubtful; see the notes after them.", "structure": {"cell": {"a": 12.642, "b": 7.3, "c": 6.891}, "sites": [["Hg", "8b", 0.1714, 0.1621, 0], ["Cd", "4a", 0, 0.3235, 0.4831], ["Se", "4a", 0, 0.3321, 0.8667], ["S", "8b", 0.1674, 0.1657, 0.371]], "relaxed_in": "r²SCAN+rVV10", "starting_structure": "a calculated one from the Alexandria database"}, "values": {"net_doping_per_cm3": [1e+18, 1e+19, 1e+20, 1e+21], "seebeck_coefficient_microvolt_per_K": {"300 K": [-180, -58, null, null], "600 K": [-270, -112, null, null], "900 K": [-324, -156, null, null]}, "seebeck_coefficient_with_scattering_by_density_of_states_microvolt_per_K": {"300 K": [-129, -24, null, null], "600 K": [-208, -57, null, null], "900 K": [-258, -90, null, null]}, "seebeck_coefficient_by_axis_microvolt_per_K": {"a": {"300 K": [-180, -58, null, null], "600 K": [-270, -111, null, null], "900 K": [-324, -156, null, null]}, "b": {"300 K": [-180, -58, null, null], "600 K": [-269, -111, null, null], "900 K": [-323, -155, null, null]}, "c": {"300 K": [-180, -59, null, null], "600 K": [-270, -112, null, null], "900 K": [-326, -157, null, null]}}, "conductivity_over_relaxation_time_1e18_per_ohm_m_s": {"300 K": [0.31, 2.5, null, null], "600 K": [0.28, 2.4, null, null], "900 K": [0.26, 2.2, null, null]}, "conductivity_over_relaxation_time_by_axis_1e18_per_ohm_m_s": {"a": {"300 K": [0.3, 2.4, null, null], "600 K": [0.26, 2.2, null, null], "900 K": [0.24, 2.1, null, null]}, "b": {"300 K": [0.31, 2.5, null, null], "600 K": [0.28, 2.3, null, null], "900 K": [0.25, 2.2, null, null]}, "c": {"300 K": [0.33, 2.7, null, null], "600 K": [0.3, 2.6, null, null], "900 K": [0.27, 2.4, null, null]}}, "undoped_seebeck_coefficient_microvolt_per_K": {"600 K": -551, "900 K": -359}, "undoped_seebeck_coefficient_with_scattering_by_density_of_states_microvolt_per_K": {"600 K": -640, "900 K": -413}, "undoped_seebeck_coefficient_by_axis_microvolt_per_K": {"a": {"600 K": -547, "900 K": -354}, "b": {"600 K": -537, "900 K": -352}, "c": {"600 K": -568, "900 K": -370}}, "undoped_conductivity_over_relaxation_time_1e18_per_ohm_m_s": {"600 K": 0.0018, "900 K": 0.044}, "undoped_conductivity_over_relaxation_time_by_axis_1e18_per_ohm_m_s": {"a": {"600 K": 0.0017, "900 K": 0.042}, "b": {"600 K": 0.0018, "900 K": 0.044}, "c": {"600 K": 0.0019, "900 K": 0.047}}, "undoped_carriers_of_each_sign_per_cm3": {"600 K": 5900000000000000.0, "900 K": 1.6e+17}, "fermi_level_above_the_conduction_band_bottom_eV": {"300 K": [0.03, 0.18, null, null], "600 K": [-0.02, 0.16, null, null], "900 K": [-0.09, 0.13, null, null]}, "conductivity_mass_in_electron_masses": {"300 K": [0.09, 0.11, null, null], "600 K": [0.1, 0.12, null, null], "900 K": [0.11, 0.13, null, null]}, "seebeck_mass_in_electron_masses": {"300 K": [0.08, 0.092, null, null], "600 K": [0.086, 0.095, null, null], "900 K": [0.093, 0.1, null, null]}, "highest_power_factor_over_relaxation_time_1e10_W_per_m_K2_s": {"300 K": 1.1, "600 K": 3.0, "900 K": 5.5}, "doping_at_that_power_factor_per_cm3": {"300 K": 2e+18, "600 K": 7e+18, "900 K": 2e+19}, "seebeck_coefficient_at_that_power_factor_microvolt_per_K": {"300 K": -133, "600 K": -130, "900 K": -128}, "gap_of_these_bands_eV": 0.79}, "ground_state": {"method": "r²SCAN+rVV10", "program": "dft", "energy_above_hull_meV_per_atom": 43, "magnetic_order": "none"}, "notes_on_the_results": {"notes": ["The bands are r²SCAN's, corrected by a fit to HSE06's own levels at 38 k-points. Near the edges the fit misses a point that is left out of it by about 8 meV, on average.", "The bands have a gap of 0.79 eV, against a gap of 0.27 eV in r²SCAN with spin–orbit coupling.", "Within 0.3 eV of their bottom, the conduction bands have minima at Γ (one valley). Near the valence band's top the fit misses one of HSE06's own levels by 28 meV.", "The undoped values hang on the gap, and the coefficient above all on the assumption that electrons and holes have the same relaxation time. At 600 K they hold only for a perfect crystal, since a real one's defects can outnumber so few carriers. At 300 K the gap is too wide for the sums to give them.", "A null Seebeck coefficient at one doping is where the Fermi level would lie over 0.5 eV beyond the gap, which wasn't calculated.", "The remaining notes are on the crystal's structure and ground state.", "In r²SCAN+rVV10, a gap as narrow as this crystal's is often half the real one, or less."]}, "run_times": {"this_property": ["r²SCAN single point, 2 runs (12 atoms): 15 s (36 k-points) and 36 s (120 k-points) on 4 vCPUs (AMD EPYC).", "r²SCAN single point with band energies (12 atoms, 72 k-points, bands at 84 k-points): 19 s on 16 vCPUs (AMD EPYC).", "r²SCAN single point with band energies, 2 runs (12 atoms, 72 k-points, bands at 4 k-points): 21 to 22 s each on 4 vCPUs (AMD EPYC).", "r²SCAN+SOC single point with band energies, 8 runs (12 atoms, 72 k-points): from 27 s (bands at 4 k-points) to 71 s (bands at 58 k-points) on 16 vCPUs (AMD EPYC), summing to 5.7 min.", "Gaussian-process model of a hybrid's correction to the bands, 3 runs: 1 s each on 4 vCPUs (AMD EPYC), summing to 3 s.", "HSE06+SOC single point with band energies, 5 runs (12 atoms, 3×3×3 k-mesh, bands at 6 k-points, light settings): 3.0 to 3.3 min each on 32 vCPUs (AMD EPYC), summing to 16 min.", "BoltzTraP2, band interpolation and Boltzmann transport (12 atoms, 14 bands, 134 irreducible k-points): 7 s on 4 vCPUs (AMD EPYC).", "BoltzTraP2, band interpolation and search for valleys (12 atoms, 14 bands, 134 irreducible k-points): 5 s on 4 vCPUs (AMD EPYC).", "Together these used 10 vCPU-hours."]}}